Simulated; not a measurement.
{"formula": "Ra2YbRuO6", "space_group": "Fm-3m", "property": "a calculation that gave no result", "of": {"calculation": "the spins' linear response", "settings": {"transition": "Néel", "functional": "r2SCAN"}}, "method": {"name": "the spins' linear response, for the crystal as relaxed in r²SCAN", "program": "dft"}, "notes": ["The remaining notes are on the crystal's structure and ground state.", "Nearly all the compounds of Ra from which the hull is built are copies of like elements' compounds, so a missing competing phase is likelier than usual.", "r²SCAN binds trivalent Yb too weakly, by about 0.6 eV for each Yb atom beyond its usual error, and divalent YbCl₂ by 0.4, in our tests against measurement. It also puts Yb's filled 4f levels too high, which narrows the gap of a compound of divalent Yb or closes it.", "Beside the open 4f shell of trivalent Ce, Eu or Yb, the gap in r²SCAN usually opens at the 4f levels, and was 4 to 8 times too narrow in our tests on five oxides.", "r²SCAN can choose the wrong magnetic order, or give one to a crystal that really has none."], "caution": "The crystal's structure or ground state is in some doubt; see the notes after the results.", "structure": {"cell": {"a": 8.385}, "sites": [["Ra", "8c", 0.25, 0.25, 0.25], ["Yb", "4a", 0, 0, 0], ["Ru", "4b", 0.5, 0.5, 0.5], ["O", "24e", 0.2647, 0, 0]], "relaxed_in": "r²SCAN", "starting_structure": "a guess, made by putting other elements into another crystal's structure, with its cell estimated from like compounds, by learned potentials and a fit to DFT's volumes"}, "ground_state": {"method": "r²SCAN", "program": "dft", "energy_above_hull_meV_per_atom": 0, "magnetic_order": "antiferromagnetic", "kind_of_order_is_decided_in_this_method": false}, "notes_on_the_results": {"notes": ["The calculation in r²SCAN gave no ordering temperature. In this calculation the order doesn't hold, since some of its spins turn over or die, so there are no values.", "The remaining notes are on the crystal's structure and ground state.", "One compound that might be among its lowest competing phases, Ra₃YbRu₂O₉ (structure by analogy, space group P6_3/mmc, with 30 atoms in its primitive cell), went uncalculated, so the energy above the hull may be too low.", "The magnetic order is undecided, since the states that were compared may fill their orbitals differently.", "The ground state leaves out spin–orbit coupling, which is strong on Ru, and can change or remove the moments, and with them the order and any gap."]}, "run_times": {"this_calculation": ["r²SCAN single point (20 atoms, 60 k-points, spin-polarised, light settings): 6.3 min on 16 vCPUs (Intel Xeon)."]}}